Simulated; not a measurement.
{"formula": "SmCu2Ge2", "space_group": "I4/mmm", "property": "surface energy and work function", "of": {"face": "(1 0 1)", "termination": "half a plane of Sm, with Cu at 0.95 Å beneath it as cut"}, "method": {"name": "r²SCAN on a slab", "program": "our DFT code", "known_error": "In our r²SCAN tests, work functions were 0.2 eV too low on average and up to 0.7 (37 faces of 16 crystals), and five elements' mean surface energies within 21% of measurement; compounds' are untested."}, "notes": ["The surface stress is rough: in our test on one face of a metal, it went from 0.8 to 1.9 N/m with the mesh and the thickness.", "The cut leaves half of one plane on each side, and a face that ends in a whole plane can have very different values.", "The cut breaks 17.8 Sm–Cu (3.27 Å), 17.8 Sm–Ge (3.15 Å), 8.9 Cu–Cu (2.89 Å) and 8.9 Cu–Ge (2.43 Å) bonds per nm², for the two new faces together.", "The slab is bare and stoichiometric. A learned potential (PET-OMat) chose its cut and starting positions, from which r²SCAN relaxed it. A reconstruction may have been missed, and no other thickness was tried.", "The remaining notes are on the crystal's structure and ground state.", "Sm is calculated as trivalent, with its 4f electrons held in the core, so their moment and levels are left out. Its PAW file is pslibrary's, regenerated with an added f projector that was set by agreement with VASP."], "caution": "The crystal's structure or ground state is in some doubt; see the notes after the results.", "structure": {"cell": {"a": 4.091, "c": 10.205}, "sites": [["Sm", "2a", 0, 0, 0], ["Cu", "4d", 0, 0.5, 0.25], ["Ge", "4e", 0, 0, 0.3782]], "relaxed_in": "r²SCAN", "starting_structure": "a calculated one from the Materials Project", "slab": {"atoms": 40, "thickness_A": 15.2, "surface_cell": {"a": 5.87, "b": 8.18, "gamma": 69.6}}}, "values": {"surface_energy_J_per_m2": 1.43, "work_function_eV": 2.83, "tensile_surface_stress_averaged_over_directions_N_per_m": 0.8, "outer_atoms_move_out_from_slab_middle_A": {"Sm": -0.33}}, "ground_state": {"method": "r²SCAN", "program": "our DFT code", "energy_above_hull_meV_per_atom": 0, "magnetic_order_without_4f_moments": "none"}, "notes_on_the_results": {"notes": ["Another cut of this face gives 1.5 J/m², as the mean of its two sides.", "The remaining notes are on the crystal's structure and ground state.", "Learned potentials relaxed some other structures of this formula and put them higher, and DFT didn't calculate them, so one may still be lower."]}, "run_times": {"this_property": ["The learned potential PET-OMat, first guess at the structure, which DFT may not use (5 atoms): 8 s on 4 vCPUs (Intel Xeon).", "The learned potential PET-OMat, screening and relaxations of candidate slabs, 3 runs (at most 112 atoms): from 32 s (1 face) to 1.9 min (13 faces) on 16 vCPUs, summing to 3.2 min.", "Our DFT code, r²SCAN relaxation in a fixed cell (30 atoms, 45 k-points, cell with vacuum, 5 steps): 2.5 min on 4 vCPUs (AMD EPYC 9R45).", "Our DFT code, r²SCAN relaxation in a fixed cell, 4 runs (cell with vacuum): from 18 s (15 atoms, 81 k-points, 4 steps) to 2.6 min (40 atoms, 35 k-points, 5 steps) on 16 vCPUs, summing to 4.3 min.", "Our DFT code, r²SCAN single point, 5 runs: from 57 s (10 atoms, 1,274 k-points) to 3.4 min (40 atoms, 70 k-points, cell with vacuum) on 16 vCPUs, summing to 9.8 min.", "Our DFT code, r²SCAN single point, 5 runs: from 66 s (5 atoms, 2,548 k-points) to 2.9 min (5 atoms, 2,450 k-points) on 4 vCPUs (Intel Xeon), summing to 8.7 min.", "Together these used 5.4 vCPU-hours.", "These runs were for 5 cuts of its faces together."]}}